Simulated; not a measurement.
{"formula": "BaHf(PO4)2", "space_group": "C2/m", "property": "point defect", "of": {"defect": "O vacancy", "site": ["O", "4i", 0.313, 0, 0.8991]}, "method": {"name": "DD-RSH-CAM supercell at one k-point, with the atoms held where r²SCAN left them after a search in PBEsol, and corrected for its size", "program": "VASP 6.6.1, with our DFT code for the band gap and the permittivities, and pydefect 0.10.1 for the correction", "known_error": "Seven anion vacancies' levels were 0.2 eV from measured ones on average."}, "notes": ["Only the nearest neighbours are listed, so longer bonds may be left out.", "The remaining notes are on the crystal's structure and ground state.", "The gap in r²SCAN is typically 20 to 30% too narrow, by our tests."], "caution": "Some of these results are doubtful; see the notes after them.", "structure": {"cell": {"a": 8.546, "b": 5.313, "c": 7.892, "beta": 93.46}, "sites": [["Ba", "2a", 0, 0, 0], ["Hf", "2c", 0, 0, 0.5], ["P", "4i", 0.3636, 0, 0.719], ["O", "4i", 0.2282, 0, 0.5828], ["O", "4i", 0.313, 0, 0.8991], ["O", "8j", 0.0349, 0.2637, 0.3111]], "relaxed_in": "r²SCAN", "starting_structure": "a calculated one from the Materials Project"}, "values": {"host_band_gap_eV": 9.34, "stable_charges": [2, 0], "further_charges_may_be_stable": true, "transition_levels": [{"charges": "+2/0", "above_valence_band_eV": 4.84, "below_conduction_band_eV": 4.5}]}, "ground_state": {"method": "r²SCAN", "program": "our DFT code", "energy_above_hull_meV_per_atom": 0, "magnetic_order": "none"}, "notes_on_the_results": {"notes": ["Charges from +2 to 0 were calculated, in a supercell of 48 atoms whose images lie 9.5 Å apart. There, at one mean-value k-point, away from Γ, VASP relaxed about 14 defect structures with PBEsol, and then, with r²SCAN, the best at each charge that the defect held. A relaxation stops, often at its first step in the second functional, once it is predicted to gain under 4 meV more in the first or 8 meV in the second, and that gain is counted. One that runs out of steps may have up to 50 meV left. The size correction (after Kumagai and Oba) uses a static permittivity of 8.1 to 17.8 by axis. Of the two sites on which it settled, it is on the one that is lowest at a charge of +2, by 0.63 eV in PBEsol. Its other charges were started only there, and on another site its levels may differ.", "VASP then ran DD-RSH-CAM on three of the defect's structures and on the perfect cell, with the atoms held. Those are the states that were stable in r²SCAN or might become so, and the hybrid hasn't tested any other charge. The valence-band top is the perfect cell's highest level, moved by r²SCAN's step from its k-point to the true top, and the gap of 9.3 eV is DD-RSH-CAM's by our DFT code. These values leave out spin–orbit coupling, which narrows the ground state's gap by 0.02 eV. DD-RSH-CAM's share of exact exchange falls from 100% at short range to 35% at long range, which is the inverse of the crystal's electronic permittivity, and is half way between at 0.4 Å. Where a band edge is made of d levels whose shell isn't full, DD-RSH-CAM's gap can be far too wide: by 1 to 3 eV in the monoxides from MnO to NiO (Liu et al., 2020, J. Phys.: Condens. Matter 32, 015502). In our tests it is 0.7 eV too wide in TiO₂, whose shell is empty, and in LiCoO₂, whose cobalt has no moment, it is 6.5 eV where HSE06 gives 4.2.", "As the Fermi level rises through the gap, the defect's charge goes from +2 to 0. (+2/0) lies 4.84 eV above the valence-band top and 4.50 eV below the conduction-band bottom. It takes more than one electron at once (negative U), and there the charge +1 lies 0.36 eV higher. No negative state was found to be stable in the gap.", "Counting from the valence-band top, the study from r²SCAN's energies, in HSE06's gap of 6.8 eV, has (+2/0) at 2.88 eV. That puts (+2/0) 3.94 eV below HSE06's conduction-band bottom.", "At a charge of +2, one P atom nearby moves 1.1 Å away from the site, and then has 4 O at 1.48 to 1.66 Å. At a charge of 0, its nearest P (at first 1.51 Å away) moves about 0.1 Å inwards.", "At a charge of +2, DD-RSH-CAM leaves a force of 1.1 eV/Å, net of any in the perfect cell, on an atom, so that state might gain up to some tenths of an eV by relaxing.", "Where this defect's charge is +2, an atom has left its site, or a carrier lies some way off, so the defect has no clear centre. The size correction's point charge is then put at whichever of several places, among the defect's parts, makes the correction largest. One point charge describes so extended a defect only roughly, so that energy and its levels are less sure.", "At a charge of +2, +1 and 0 at least one starting structure didn't settle, or rearranged the whole cell, and is left out. It didn't settle on every site, so a lower one may have been missed. No run was made at a negative charge, since the search stops where PBEsol shows no level of the defect's own for more electrons, so such a state isn't ruled out.", "At +2 the search also started with the cation that has lost its O bonded to another anion nearby. The sites were compared without such starts, which only the reported one had. Where that left a charge with several likely forms, r²SCAN relaxed each, and chose among them. A lower form that none of the starts leads to isn't ruled out."]}, "run_times": {"this_property": ["Our DFT code, r²SCAN DFPT permittivity and Born charges with their ground state (12 atoms, 48 k-points, further k-points of its own for the field's response): 11 s on 16 vCPUs (AMD EPYC).", "Our DFT code, RPA@r²SCAN dielectric matrix at one q-point with its ground state (12 atoms, 3 k-points, 746 empty bands, 150 eV screening cutoff): 12 s on 16 vCPUs (AMD EPYC).", "Our DFT code, DD-RSH-CAM single point (12 atoms, 30 k-points): 46 s on 16 vCPUs (AMD EPYC).", "Our DFT code, DD-RSH-CAM's screened stand-in single point with band energies (12 atoms, 30 k-points, bands at 3 k-points): 53 s on 16 vCPUs (AMD EPYC).", "Our DFT code, r²SCAN single point (12 atoms, 48 k-points): 9 s on 4 vCPUs (AMD EPYC).", "Our DFT code, HSE06 single point with band energies (12 atoms, 30 k-points, bands at 3 k-points): 56 s on 16 vCPUs (AMD EPYC).", "Our DFT code, r²SCAN single point with band energies (12 atoms, 108 k-points, bands at 4 k-points): 10 s on 4 vCPUs (AMD EPYC).", "Our DFT code, r²SCAN DFPT Γ-point phonons, permittivity and Born charges with their ground state (12 atoms, 48 k-points, further k-points of its own for the field's response): 26 s on 16 vCPUs (AMD EPYC).", "pydefect, finite-size charge corrections, 17 runs: 2 to 4 s each on 4 vCPUs, summing to 46 s.", "Its runs, timed or not, include those on the perfect crystal, and the semilocal search for the defect's structures."]}}